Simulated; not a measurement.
{"formula": "RhIrPt", "space_group": "P3m1", "property": "Mössbauer parameters", "of": {"nucleus": "193Ir"}, "method": {"name": "r²SCAN", "program": "dft", "known_error": "These runs use's own PAW data, which differ from the ground state's."}, "notes": ["Spin–orbit coupling is left out, which can move the gradients at and beside Ir and Pt. In our tests it moved some heavy elements' by next to nothing, and Bi's in Bi₂Se₃ by over half."], "structure": {"cell": {"a": 2.732, "c": 6.687}, "sites": [["Rh", "1a", 0, 0, 0], ["Ir", "1b", "1/3", "2/3", 0.3185], ["Pt", "1c", "2/3", "1/3", 0.6602]], "relaxed_in": "r²SCAN", "starting_structure": "a calculated one from the Alexandria database"}, "values": {"sites": {"Ir": {"isomer_shift_mm_per_s": 0.12, "quadrupole_splitting_mm_per_s": 0.7, "Vzz_1e21_V_per_m2": 4.51, "asymmetry": 0, "Vzz_axis": "along c"}}}, "ground_state": {"method": "r²SCAN", "program": "dft", "energy_above_hull_meV_per_atom": 45, "magnetic_order": "none"}, "notes_on_the_results": {"notes": ["The parameters are for atoms at rest. Velocities are for the γ ray of 73 keV. The splitting has the sign of eQVzz, for the ground level's tabulated quadrupole moment Q of +751 mb (Stone, IAEA, INDC(NDS)-0833, 2021).", "By Löwdin's projections in the DFT code, Ir's d orbitals hold 7.85 electrons, and dxy + dx²−y² − (dxz + dyz)/2 − dz² is 0.00, with z along the axis of Vzz. These counts move charge from anions to cations, so they compare only between sites with like neighbours, and to about 0.03 electron. A positive imbalance makes Vzz more positive, but uneven p orbitals, which aren't counted, often outweigh it.", "The isomer shift is against Ir metal, from the density at the nucleus by a straight line that is fitted to the measured shifts of 7 sites. So few sites make the known error itself unsure, and five of them are complex ions, which we calculated in salts of our own choice."]}, "run_times": {"this_property": ["r²SCAN single point with electric field gradients (3 atoms, 24,696 k-points): 3.2 min on 4 vCPUs (Intel Xeon).", "r²SCAN single point with electric field gradients on a coarser k-mesh as a check (3 atoms, 9,000 k-points): 77 s on 4 vCPUs (Intel Xeon).", "r²SCAN single point (3 atoms, 4,608 k-points): 31 s on 4 vCPUs (Intel Xeon).", "Together these used 20 vCPU-minutes."]}}